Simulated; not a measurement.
{"formula": "La6Bi3SbSe2", "space_group": "C2/m", "property": "plasma frequency and Fermi velocity", "method": {"name": "r²SCAN+rVV10", "program": "The DFT code and BoltzTraP2 26.3.1", "known_error": "In our tests on 28 metals, its plasma frequencies missed the measured ones by 13% in the median and were mostly too high, most of all in the magnets Fe and FeSn, at 1.7 and 2.6 times the measured."}, "notes": ["BoltzTraP2 interpolated the bands from 1233 irreducible k-points. The sums over the Fermi surface are at 300 K, without spin–orbit coupling. The plasma frequency is Drude's, unscreened. All electrons are taken to have one mean free path λ, which isn't calculated. Correlations that make electrons heavier are left out."], "structure": {"cell": {"a": 7.885, "b": 13.663, "c": 7.868, "beta": 109.54}, "sites": [["La", "4i", 0.2408, 0, 0.738], ["La", "8j", 0.2495, 0.3308, 0.7408], ["Bi", "2a", 0, 0, 0], ["Bi", "4g", 0, 0.3358, 0], ["Sb", "2d", 0, 0.5, 0.5], ["Se", "4h", 0, 0.1669, 0.5]], "relaxed_in": "r²SCAN+rVV10", "starting_structure": "a calculated one from the Alexandria database"}, "values": {"plasma_frequency_eV": 3.15, "rms_fermi_velocity_1e5_m_per_s": 5.86, "resistivity_times_mean_free_path_1e-16_ohm_m2": 29.3, "lowest_plasma_frequency_eV": 3.04, "highest_plasma_frequency_eV": 3.21, "resistivity_times_mean_free_path_along_best_axis_1e-16_ohm_m2": 28.3, "resistivity_times_mean_free_path_along_worst_axis_1e-16_ohm_m2": 31.4}, "ground_state": {"method": "r²SCAN+rVV10", "program": "dft", "energy_above_hull_meV_per_atom": 12, "magnetic_order": "none"}, "notes_on_the_results": {"notes": ["The plasma frequency is 3.04 eV at 11° from [101] and 3.21 across that direction, with a root mean square of 3.15. On their own k-mesh, these sums have 0.37 states per eV and atom at the Fermi level.", "The resistivity times λ is 28.3 × 10⁻¹⁶ Ω m² along b, 28.5 at 14° from [10−1] and 31.4 at 14° from [101], with a harmonic mean of 29.3."]}, "run_times": {"this_property": ["r²SCAN+rVV10 single point with band energies, 7 runs (12 atoms, 5×5×5 k-mesh): from 22 s (bands at 64 k-points) to 2.1 min (bands at 1,233 k-points) on 16 vCPUs (AMD EPYC), summing to 6.2 min.", "BoltzTraP2, band interpolation and Boltzmann transport, 4 runs (12 atoms, 5 bands): from 3 s (165 irreducible k-points) to 8 s (1,233 irreducible k-points) on 4 vCPUs (Intel Xeon), summing to 18 s.", "Together these used 1.7 vCPU-hours."]}}